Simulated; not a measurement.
{"step": "Si(CH3)2(OH)* → Si(CH3)2* + OH*", "face": "W(110)", "about": "Part of a network of reactions for the thermal atomic layer deposition of W on itself. The slab was cut from the crystal at rev-vdW-DF2's lattice (a = 3.172 Å), and is 6.7 Å thick, with its lowest 50% of atoms held. In rev-vdW-DF2's tests of this slab with Cl, CO and an adatom, a finer k-mesh than the energies' moved an energy of adsorption by up to 0.04 eV (2.1%), a wider cell (where the site was the same) by 0.010 eV (0.5%), and more held layers by 0.02 eV (0.8%), where the percentages are of those energies' mean size.", "method": "Plane-wave PAW DFT in our DFT code. rev-vdW-DF2 made the structures and vibrations, from starts that learned potentials proposed, and r²SCAN+rVV10, optB88-vdW and RPBE are single points on those structures. optB88-vdW is close kin to rev-vdW-DF2, so their agreement shows little, and RPBE has no dispersion, so it binds large fragments too weakly. A star marks what is adsorbed. Each fragment is alone in its cell on a clean face, where a film that grows is crowded and rough. Energies are electronic, with no zero-point energy unless they say so. The slab is W64, with its lowest 32 atoms held, in a cell of 1.14 nm² by 25 Å, with a dipole correction. Its k-mesh is 3×3 for structures and 3×3 for energies, which are extrapolated from a Gaussian smearing of 0.2 eV. Each energy had a search for lower electronic states. rev-vdW-DF2's also tested for a magnet, and the other methods have spin only where it found one. Wavenumbers are with the slab held still, so by the reduced mass the stretch of a bond to one of its atoms is too low, by up to about half where that atom is much the lighter. Reactants and products are each at their lowest found, and apart, from runs that aren't among those timed here. Atoms count as bonded within 1.22 times the sum of their covalent radii plus 0.1 Å, and hollows of different stacking aren't told apart.", "search": "The learned potential PET-MAD began 18 scans and 40 guesses with the bonds half made, and refined the lowest, which it also tried at 24 other places. Another learned potential climbed from 32 copies of the lowest tops. DFT tried 3 of the lowest paths, and a lower one may exist. Moves between sites and conformers are taken to be faster than the step. One calculator jumped between all these structures, which is the likely cause of any warning on its trajectory's energy.", "known_errors": ["Against 15 barriers of small molecules on Ru, Rh, Ir and NiAl, derived from measurements (three are those of functionals that match molecular beams, one of them RPBE), the mean absolute error was 0.41 eV (46% of the mean size) in rev-vdW-DF2, 0.50 (55%) in r²SCAN+rVV10, 0.35 (39%) in optB88-vdW and 0.16 (18%) in RPBE. On average rev-vdW-DF2 put the 7 from the gas 0.56 eV (77%) too low, the 5 splittings on the surface 0.29 eV (31%) too low and the 3 recombinations 0.28 eV (22%) too high. In rev-vdW-DF2, 29 differences between them of over 0.2 eV (0.87 on average) were 58% off, and 86% had the right sign. So rev-vdW-DF2 missed our pass mark (0.2 eV and 25%, with differences under 50% off and 85% right in sign). RPBE met it. Trends between faces are barely tested. No measured case had a halogen, a precursor or a large ligand, or was on Mo or a silicide.", "A random 162 steps were searched again on PET-MAD alone, about three times as hard and from another seed. In rev-vdW-DF2 its top was over 0.1 eV lower (about 14% of a typical barrier) in 24, and that much higher in 11. Only 10 of the lower ones were converged saddles that lead to the products, and those were at most 0.5 eV lower.", "As a test of the program alone, VASP made r²SCAN+rVV10 single points on the same structures for 1099 steps of smaller fragments without spin. Its barriers differed from our DFT code's by a mean 0.004 eV (0.6% of their mean size), and by at most 0.03."], "outcome": "The top is a saddle that was converged on DFT's forces, with a negative curvature along its mode. DFT relaxations from its two sides gave the structures before and after it. Those could stop at 0.05 eV/Å, so either may be a shelf and no true minimum.", "top_above_the_reactants_eV": {"r²SCAN+rVV10": 0.7, "optB88-vdW": 0.68, "RPBE": 0.63}, "reaction_energy_eV": {"rev-vdW-DF2": -0.12, "r²SCAN+rVV10": -0.2, "optB88-vdW": -0.06, "RPBE": -0.01, "range": "0.19 eV, of values near zero (0.14 eV without RPBE)", "signs": "too near zero to tell"}, "rates": {"about": "By transition-state theory, at kT/h over the highest in free energy of the top and the two sides, with no tunnelling, diffusion or count of equivalent paths. Where two fragments meet, a constant is per site, and is to be multiplied by both coverages. The adsorbate's atoms vibrate harmonically on a rigid slab, with imaginary modes and those under 50 cm⁻¹ raised to that, which understates the entropy of what is loosely bound.", "°C": [200, 300, 400], "forward": {"rev-vdW-DF2_zero_point_change_to_the_top_eV": -0.05, "rev-vdW-DF2_prefactor_over_the_top_at_300_°C_per_s": "1.3e+13", "log10_rate_constant_per_s": {"rev-vdW-DF2": [6.7, 7.9, 8.7], "r²SCAN+rVV10": [6.1, 7.4, 8.3], "optB88-vdW": [6.4, 7.6, 8.5], "RPBE": [6.9, 8.0, 8.8], "range": [0.8, 0.6, 0.5], "range_without_RPBE": [0.6, 0.5, 0.4]}}, "backward": {"rev-vdW-DF2_zero_point_change_to_the_top_eV": -0.01, "rev-vdW-DF2_prefactor_over_the_top_at_300_°C_per_s": "8.4e+12", "log10_rate_constant_per_s": {"rev-vdW-DF2": [4.9, 6.3, 7.3], "r²SCAN+rVV10": [3.4, 5.1, 6.3], "optB88-vdW": [5.2, 6.6, 7.6], "RPBE": [6.2, 7.4, 8.2], "range": [2.8, 2.3, 1.9], "range_without_RPBE": [1.8, 1.5, 1.3]}}}, "in_rev-vdW-DF2": {"apart": {"Si(CH3)2(OH)*": "Si to 3 W; O to 1 W", "Si(CH3)2*": "Si to 4 W; C to 1 W", "OH*": "O to 3 W"}, "along_the_path": {"before": {"eV_against_the_top_on_the_structures_mesh": -0.46, "parting_Si5–O10_Å": 1.78, "bonded": "Si to 3 W; O to 1 W"}, "top": {"eV_against_the_top_on_the_structures_mesh": 0.0, "parting_Si5–O10_Å": 2.54, "bonded": "Si to 4 W; C to 1 W; O to 1 W"}, "after": {"eV_against_the_top_on_the_structures_mesh": -0.66, "parting_Si5–O10_Å": 3.9, "bonded": "Si to 3 W; C to 1 W; O to 2 W"}}, "at_the_top": {"bonds_to_the_slab_Å": {"Si5–W(s)": [2.5, 2.66, 2.89, 2.98], "C6–W(s)": [2.64], "O10–W(s)": [2.01]}, "own_bonds_Å": {"C1–Si5": 1.89, "Si5–C6": 1.92}, "bader_charge_e": -0.61, "bader_charges_e": {"C1": -0.69, "Si5": 1.25, "C6": -0.75, "O10": -1.13}, "work_function_eV": {"clean": 5.02, "with_it": 4.36}, "d_band_centre_of_the_bonded_atoms_when_clean_eV": 0.0, "largest_move_of_a_slab_atom_Å": 0.22, "wavenumbers_cm-1": "152i 60 106 119 129 142 150 192 227 296 304 386 487 596 650 656 696 705 733 823 1205 1251 1307 1384 1397 1404 2668 2931 2946 3010 3022 3042 3627", "structure_Å": "C1 0.00 0.00 3.62; H2 -0.42 -1.00 3.43; H3 -0.80 0.64 4.03; H4 0.82 -0.06 4.35; Si5 0.61 0.79 2.01; C6 1.60 2.29 2.69; H7 2.40 1.85 3.31; H8 0.89 2.86 3.30; H9 2.11 3.07 2.05; O10 2.84 -0.41 2.21; H11 2.76 -1.29 2.63; W(s) 2.53 -0.42 0.22; W(s) 1.67 2.24 0.05; W(s) -0.22 -0.43 0.00; W(s) -1.13 2.18 0.04"}}, "run_times": ["a search for a fragment's poses with the learned potential PET-MAD (75 atoms): 677 s on 16 vCPUs (Intel Xeon).", "a search for a step's saddles with the learned potential PET-MAD (75 atoms): 913 s on 16 vCPUs (Intel Xeon).", "rev-vdW-DF2 search for a saddle and its ends in our DFT code, with the learned potential PET-MAD choosing the steps, 2 runs (75 atoms): 519 to 3,703 s each on 16 vCPUs (Intel Xeon).", "rev-vdW-DF2 relaxation of a slab in our DFT code (64 atoms): 78 s on 16 vCPUs (Intel Xeon).", "rev-vdW-DF2 single point on a slab in our DFT code, with a search for lower electronic states, 3 runs (64 to 75 atoms): 122 to 329 s each on 16 vCPUs (AMD EPYC, Intel Xeon).", "r²SCAN+rVV10 single point on a slab in our DFT code, with a search for lower electronic states, 2 runs (64 to 75 atoms): 151 to 356 s each on 16 vCPUs (AMD EPYC, Intel Xeon).", "optB88-vdW single point on a slab in our DFT code, with a search for lower electronic states, 2 runs (64 to 75 atoms): 45 to 54 s each on 16 vCPUs (AMD EPYC).", "RPBE single point on a slab in our DFT code, with a search for lower electronic states, 2 runs (64 to 75 atoms): 29 to 49 s each on 16 vCPUs (AMD EPYC, Intel Xeon).", "searches for saddles and their ends with a learned potential, and not DFT (75 atoms): 25 s on one shared H100.", "rev-vdW-DF2 force constants of an adsorbate by finite differences in our DFT code, 2 runs (75 atoms): 891 to 1,060 s each on 16 vCPUs (AMD EPYC)."]}